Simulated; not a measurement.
{"formula": "Ta2S3", "space_group": "P6_322", "property": "relaxed structure and formation energy", "method": {"name": "r²SCAN", "program": "dft", "known_error": "On compounds other than oxides and halides in our tests, it missed measured formation enthalpies by 0.06 eV per atom and volumes by 1.6% on average. Its competing phases and elements may have used any of our builds. Put on one zero, their energies agreed within 0.13 meV per atom in nine of ten, but about one magnetic run in fifty ended in another state."}, "notes": ["A learned potential took the relaxation's first steps, and DFT finished it. No distortion of lower symmetry was looked for, except any that an order of spins or orbitals brings, so the crystal may be unstable against one.", "The values with spin–orbit coupling rest on a further run, with no atom moved and the spins started along c. All the others leave it out.", "The hull is built from a list of measured and predicted phases of these elements, in the same method. Most of those were relaxed by a learned potential and then loosely by DFT, which in a few left the potential's cell as it was.", "In our tests the cohesive energies of 22 transition metals missed by 0.4 eV per atom on average, and a compound carries its elements' errors in proportion.", "A label such as Ta1 counts that element's sites, in the structure's order.", "The formation energy is relative to bcc Ta and orthorhombic S₈.", "The magnetic orders were compared without spin–orbit coupling, which is strong on Ta, and can change which is lowest.", "r²SCAN can choose the wrong magnetic order, or give one to a crystal that really has none."], "caution": "Some of these results are doubtful; see the notes after them.", "structure": {"cell": {"a": 5.763, "c": 12.631}, "sites": [["Ta", "2a", 0, 0, 0], ["Ta", "2c", "1/3", "2/3", 0.25], ["Ta", "4f", "1/3", "2/3", 0.5024], ["S", "12i", -0.0014, 0.3316, 0.8754]], "relaxed_in": "r²SCAN", "before_relaxation": {"source": "a guess, made by putting other elements into another crystal's structure, and relaxing or resizing it with learned potentials", "space_group": "P6_322", "cell": {"a": 5.78, "c": 12.397}, "sites": [["Ta", "2a", 0, 0, 0], ["Ta", "2c", "1/3", "2/3", 0.25], ["Ta", "4f", "1/3", "2/3", 0.5009], ["S", "12i", 0.0016, 0.3323, 0.873]]}}, "values": {"formation_energy_eV_per_atom": -1.215, "energy_above_hull_meV_per_atom": 0, "cohesive_energy_eV_per_atom": 6.17, "band_gap_eV": 0.23, "gap_is_direct": false, "least_direct_gap_eV": 0.63, "density_g_per_cm3": 8.37, "volume_Å3_per_atom": 18.17, "magnetic_order": "antiferromagnetic", "kind_of_order_is_decided_in_this_method": true, "net_moment_μB_per_formula_unit": 0.0, "formation_energy_with_spin_orbit_eV_per_atom": -1.207, "band_gap_with_spin_orbit_eV": 0.06, "dimensions_of_bonding": 3, "is_polar": false, "nearest_neighbours_Å": {"Ta–S": 2.47}, "neighbours": {"Ta1": "6 S at 2.48 Å and 6 Ta at 3.33 Å [TaS₆ trigonal prism]", "Ta2": "6 S at 2.49 Å [TaS₆ octahedron, angles 84 to 96°]", "Ta3": "6 S (3 at 2.47 and 3 at 2.50 Å) and 7 Ta (1 at 3.19 and 6 at 3.33 Å) [TaS₆ trigonal prism]", "S": "4 Ta at 2.47 to 2.50 Å"}, "lowest_mixture_of_other_formulas": [{"formula": "Ta5S8", "space_group": "P6_3/mmc", "share_of_atoms": 0.929, "formation_energy_eV_per_atom": -1.24, "structure_is_by_analogy": true}, {"formula": "Ta3S2", "space_group": "Aem2", "share_of_atoms": 0.071, "formation_energy_eV_per_atom": -0.88, "structure_is_from": "the Materials Project"}], "energy_above_that_mixture_meV_per_atom": -1}, "notes_on_the_results": {"notes": ["Through its 6 S, Ta1 shares edges with 6 Ta, and corners with 6 Ta (Ta–S–Ta 135°). Through its 6 S, Ta2 shares faces with 2 Ta, and corners with 12 Ta (Ta–S–Ta 134 to 135°). Through its 6 S, Ta3 shares a face with 1 Ta, edges with 6 Ta, and corners with 3 Ta (Ta–S–Ta 134°).", "Another structure of this formula, one built by analogy in space group P2_1/m, lies 64 meV per atom above the crystal.", "The relaxed crystal is itself among the listed phases, one built by analogy with a form of Ta₃NbS₆.", "The band gap is indirect, from Γ to M. The least direct gap lies at M.", "Calculated moments can open a gap as narrow as this crystal's in one that is really a metal, as r²SCAN's do in TaSe₂, though a real gap may also be wider."]}, "run_times": {"relaxation_and_ground_state": ["The learned potential PET-MAD, first guess at the structure, which DFT may not use (20 atoms): 10 s on 4 vCPUs (AMD EPYC).", "r²SCAN single point, 3 runs (20 atoms): from 12 s (108 k-points, light settings) to 26 s (108 k-points, spin-polarised, light settings) on 4 vCPUs (AMD EPYC), summing to 56 s.", "r²SCAN single point, 9 runs (spin-polarised): from 9 s (20 atoms, 144 k-points, light settings) to 47 s (40 atoms, 72 k-points, light settings) on 16 vCPUs (AMD EPYC), summing to 3.6 min.", "r²SCAN relaxation, 2 runs (20 atoms, spin-polarised): 17 s (75 k-points, 4 steps) and 25 s (147 k-points, 5 steps) on 16 vCPUs (AMD EPYC).", "r²SCAN single point with band energies, 3 runs (20 atoms, spin-polarised): from 14 s (50 k-points, bands at 10 k-points) to 38 s (147 k-points, bands at 70 k-points) on 16 vCPUs (AMD EPYC), summing to 70 s.", "r²SCAN+SOC single point with band energies, 2 runs (20 atoms, 50 k-points): 83 s (bands at 10 k-points) and 7.5 min (with a search for the band edges over many further k-points) on 16 vCPUs (AMD EPYC).", "Together these used 3.9 vCPU-hours."]}}